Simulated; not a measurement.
{"formula": "Ti3RuO8", "space_group": "Immm", "property": "vacancy", "of": {"defect": "Ti vacancy", "charge": 0}, "method": {"name": "r²SCAN supercell, relaxed in a fixed cell", "program": "dft", "known_error": "In 25 pure metals the vacancy's energy was 0.3 eV from the measured one on average and up to 1.1 eV off; no alloy or metallic compound was checked, and of magnetic compounds only two oxides, whose O vacancies were 0.3 and 0.9 eV too high."}, "notes": ["An element's sites are numbered in the order in which the structure lists them.", "The remaining notes are on the crystal's structure and ground state.", "Without a U, r²SCAN can turn an insulating oxide or halide with moments into a metal.", "r²SCAN can give a metal moments that are too large, or that the real one lacks, and can choose the wrong order."], "caution": "The crystal's structure or ground state is in some doubt; see the notes after the results.", "values": {"formation_energy_with_its_atom_put_in_its_element_eV": null, "element_as": null, "change_of_net_moment_muB": null}, "structure": {"cell": {"a": 5.95, "b": 6.478, "c": 6.536}, "sites": [["Ti", "2a", 0, 0, 0], ["Ti", "4f", 0.2461, 0.5, 0], ["Ru", "2b", 0, 0.5, 0.5], ["O", "4g", 0, 0.3064, 0], ["O", "4h", 0, 0.1983, 0.5], ["O", "8m", 0.2426, 0, 0.1994]], "relaxed_in": "r²SCAN", "starting_structure": "an ordered model of a disordered alloy, made by putting other elements into a structure from the Materials Project or the Crystallography Open Database and relaxing it with the learned potential PET-OMat"}, "ground_state": {"method": "r²SCAN", "program": "dft", "energy_above_hull_meV_per_atom": 46, "magnetic_order": "antiferromagnetic"}, "notes_on_the_results": {"notes": ["Its energy isn't settled. It changes the moments of atoms over 5.4 Å away by up to 0.4 μB, so the supercell has left the crystal's magnetic state. In a supercell of 96 atoms that repeats every 11.0 Å, the calculation gave 9.55 eV for the vacancy on Ti2, against ω-Ti (space group P6/mmm, lower in r²SCAN than its usual form). The cell's net moment changed by 0.19 μB. A lone vacancy's energy in this crystal may be very different, so nothing here counts as a value. A learned potential (PET-OMat) gave DFT its first guess.", "The remaining notes are on the crystal's structure and ground state.", "The ground state leaves out spin–orbit coupling, which is strong on Ru, and can change or remove the moments, and with them the order and any gap."]}, "run_times": {"this_property": ["The learned potential PET-OMat, relaxations of a supercell with a vacancy (95 atoms, 2 defect positions): 88 s on 16 vCPUs (AMD EPYC).", "r²SCAN relaxation in a fixed cell, 3 runs (16 k-points, spin-polarised): from 71 s (95 atoms, 6 steps) to 2.8 min (96 atoms, 8 steps) on 16 vCPUs (AMD EPYC), summing to 6.2 min.", "r²SCAN single point, 5 runs (spin-polarised): from 42 s (24 atoms, 768 k-points) to 7.0 min (95 atoms, 192 k-points) on 16 vCPUs (AMD EPYC), summing to 13 min.", "r²SCAN single point (24 atoms, 64 k-points, spin-polarised): 32 s on 4 vCPUs (AMD EPYC).", "Together these used 5.7 vCPU-hours.", "Its runs, timed or not, include those on the perfect crystal, but not any shared ones behind its element's energy."]}}